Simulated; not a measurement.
{"formula": "CaC2O2N2", "space_group": "R3c", "property": "piezoelectric response", "method": {"name": "r²SCAN, from the Berry phases and stresses of strained cells, the Born charges and the vibrations at Γ, at 0 K", "program": "dft", "known_error": "In our tests of r²SCAN on three crystals like wurtzite, d₃₃ was 2 to 20% from the measured one, and a soft crystal's coefficients, or those whose electrons' and atoms' parts largely cancel, can be much further off."}, "notes": ["The coefficients are the independent ones of one domain, in Voigt's notation, with x along a and y in the plane of a and b. e is for a held strain, and d for a free crystal.", "The remaining notes are on the crystal's structure and ground state.", "The gap in r²SCAN is typically 20 to 30% too narrow, by our tests."], "values": {"largest_longitudinal_e_C_per_m2": null, "largest_longitudinal_d_pC_per_N": null, "largest_shear_d_pC_per_N": null, "size_of_hydrostatic_d_pC_per_N": null, "largest_longitudinal_g_mV_m_per_N": null, "largest_thickness_coupling_k2_percent": null, "largest_shear_thickness_coupling_k2_percent": null, "largest_clamped_film_e31f_C_per_m2": null, "largest_harvesting_figure_GPa": null, "e_C_per_m2": null, "d_pC_per_N": null}, "structure": {"cell": {"a": 11.503, "c": 12.074}, "sites": [["Ca", "18b", 0.0063, 0.3585, 0], ["C", "18b", 0.122, 0.0158, 0.1428], ["C", "18b", 0.1307, 0.0441, 0.883], ["O", "18b", 0.1261, 0.4242, 0.8152], ["O", "18b", 0.1663, 0.4086, 0.5448], ["N", "18b", 0.0165, 0.1263, 0.6417], ["N", "18b", 0.0461, 0.1353, 0.3842]], "relaxed_in": "r²SCAN", "starting_structure": "a calculated one from the Materials Project"}, "ground_state": {"method": "r²SCAN", "program": "dft", "energy_above_hull_meV_per_atom": 6, "magnetic_order": "none"}, "notes_on_the_results": {"notes": ["No reliable coefficients were found. With the atoms free, the lowest eigenvalue of the elastic constants, which counts a shear's constant twice, is −18.6 GPa. That rests on the vibration at 49 cm⁻¹, a small error in which would change it greatly, so the calculation can't tell whether the crystal is mechanically stable. The lowest eigenvalue belongs to a strain in the proportions ε₁ = 0.4, ε₂ = −0.4, ε₄ = 1, with x along a and y in the plane of a and b. What the strained cells gave in r²SCAN follows. Those numbers are for a cell that is held in this shape, and don't count as results. Elastic constants, with the atoms free and no field: C₁₁ = 133, C₁₂ = 113, C₁₃ = 30.6, C₃₃ = 82.9, C₄₄ = 5.2 and C₁₄ = −16.7 GPa. Piezoelectric stress coefficients, with x along a and y in the plane of a and b: e₁₅ = 0.26, e₂₂ = −0.37, e₃₁ = 0.19 and e₃₃ = −0.40 C/m²."]}, "run_times": {"this_property": ["r²SCAN DFPT Γ-point phonons, permittivity and Born charges with their ground state (42 atoms, 3×3×3 k-mesh, further k-points of its own for the field's response): 2.7 min on 16 vCPUs (AMD EPYC).", "r²SCAN single point with Berry-phase polarisation, 5 runs (42 atoms, 4×4×4 k-mesh): 58 to 75 s each on 16 vCPUs (AMD EPYC), summing to 5.8 min.", "Together these used 2.3 vCPU-hours."]}}